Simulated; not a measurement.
{"formula": "HfTi2Au6", "space_group": "C2/m", "property": "orbital make-up of the electronic states", "method": {"name": "r²SCAN, with Löwdin's projections of the states", "program": "our DFT code", "known_error": "In our tests on 61 crystals, our DFT code and VASP agreed within 0.05 eV on a centre and 1 point on a share nine times in ten, but another choice of orbitals often changes a share by 10 to 60% of itself, and typically moves a centre by 0.1 eV, or by 0.3 for an early metal's d and 0.7 for a metal's p."}, "notes": ["Our DFT code projects the states on free atoms' orbitals, made orthogonal by Löwdin's method, and our own script averages over energy, so counts and shares are approximate.", "A shell's centre is the mean energy of the middle 80% of its filled states, over all its element's atoms, and its marks are the means around their 10% and 90% points. Its count includes its share of the bonds, so a formally empty shell has one too.", "Energies are from the Fermi level, and states are counted down to −12 eV, or −17 for Hf 5d and Ti 3d. A shell may have gaps between its marks, so its centre is a mean and needn't be a level. Weight in a distant band can pull a mark far out, and the centre too.", "Densities of states are of both spins, and are converged to about 5%, except beside narrow peaks and in dips. Those at the Fermi level are averaged over about 0.1 eV, so beside a steep edge they take in its tail.", "The rest of the states lies in shells that aren't named, such as most elements' outer s, or in no orbital, as between the atoms. Most metals' empty p shells aren't projected on, so their neighbours' counts and shares take in part of that weight.", "These states are calculated without spin–orbit coupling, which would split Au 5d and Hf 5d.", "The remaining notes are on the crystal's structure and ground state.", "r²SCAN can give a metal moments that are too large, or that the real one lacks, and can choose the wrong order."], "values": {"filled_shells": {"Hf 5d": {"electrons_per_atom": 3.1, "centre_eV": -3.53, "lower_mark_eV": -7.1, "upper_mark_eV": -0.5}, "Ti 3d": {"electrons_per_atom": 2.9, "centre_eV": -1.91, "lower_mark_eV": -6.1, "upper_mark_eV": -0.2}, "Au 5d": {"electrons_per_atom": 9.6, "centre_eV": -5.33, "lower_mark_eV": -6.9, "upper_mark_eV": -3.6}}, "states_at_the_fermi_level_per_eV_per_atom": 0.62, "mean_states_per_eV_per_atom_in_ranges_from_the_fermi_level": {"−1.5 to 0 eV": 0.48, "−0.3 to 0 eV": 0.52, "0 to 0.3 eV": 0.51, "0 to 1.5 eV": 0.97}, "shares_at_the_fermi_level_percent": {"Ti 3d": 53, "Hf 5d": 17, "Au 5d": 9, "the rest": 21}, "states_at_the_fermi_level_per_eV_per_atom_of_its_element": {"Hf 5d": 0.96, "Ti 3d": 1.47, "Au 5d": 0.087}}, "structure": {"cell": {"a": 4.93, "b": 15.04, "c": 4.93, "beta": 119.91}, "sites": [["Hf", "2a", 0, 0, 0], ["Ti", "4h", 0, 0.1669, 0.5], ["Au", "4i", 0.3295, 0, 0.6665], ["Au", "8j", 0.1662, 0.3334, 0.8348]], "relaxed_in": "r²SCAN", "starting_structure": "a calculated one from the Alexandria database"}, "ground_state": {"method": "r²SCAN", "program": "our DFT code", "energy_above_hull_meV_per_atom": 84, "magnetic_order": "antiferromagnetic"}, "notes_on_the_results": {"notes": ["Within 1.5 eV of the Fermi level the density of states, per eV and atom and averaged over about 0.1 eV, is highest (1.35) at +1.40 eV. Within 1.5 eV of the Fermi level it is lowest (0.24) at −1.25 eV."]}, "run_times": {"this_property": ["Our DFT code, r²SCAN single point with density of states (18 atoms, 256 k-points, 1,568-point k-mesh for the density of states, spin-polarised): 2.1 min on 16 vCPUs (AMD EPYC)."]}}